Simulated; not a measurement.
{"formula": "Y4SbTe3", "space_group": "I4/mmm", "property": "electric field gradients and quadrupole couplings", "method": {"name": "r²SCAN+rVV10", "program": "dft", "known_error": "In our tests on 74 crystals, 83 quadrupole couplings of various elements lay typically 10% from the measured ones, and within 25% four times in five, though small ones can be far off."}, "notes": ["The gradients are for atoms at rest. Vzz is the tensor's principal value of largest size. A coupling is the size of eQVzz/h, for the isotope's tabulated quadrupole moment Q (Stone, IAEA, INDC(NDS)-0833, 2021). A site's number counts its element's sites in the structure's order.", "Spin–orbit coupling is left out, which can move the gradients at and beside Sb and Te. In our tests it moved some heavy elements' by next to nothing, and Bi's in Bi₂Se₃ by over half."], "caution": "Some of these results are doubtful; see the notes after them.", "values": {"sites": {"Y1": {"Vzz_1e21_V_per_m2": -4.17, "asymmetry": 0.02}, "Y2": {"Vzz_1e21_V_per_m2": -1.83, "asymmetry": 0.0}, "Sb": {"Vzz_1e21_V_per_m2": -3.75, "asymmetry": 0.0, "Vzz_axis": "along c (towards a neighbouring Y)", "isotope": "121Sb", "quadrupole_coupling_size_MHz": 49.2, "highest_NQR_line_MHz": 14.8}, "Te1": {"Vzz_1e21_V_per_m2": 3.85, "asymmetry": 0.0}, "Te2": {"Vzz_1e21_V_per_m2": -0.48, "asymmetry": 0.0}}}, "structure": {"cell": {"a": 6.146, "c": 12.316}, "sites": [["Y", "4c", 0, 0.5, 0], ["Y", "4e", 0, 0, 0.2438], ["Sb", "2a", 0, 0, 0], ["Te", "2b", 0, 0, 0.5], ["Te", "4d", 0, 0.5, 0.25]], "relaxed_in": "r²SCAN+rVV10", "starting_structure": "a calculated one from the Alexandria database"}, "ground_state": {"method": "r²SCAN+rVV10", "program": "dft", "energy_above_hull_meV_per_atom": 12, "magnetic_order": "none"}, "notes_on_the_results": {"notes": ["By Löwdin's projections, Sb's p orbital along the axis of Vzz holds 1.35 electrons, and the two across it 1.33 each on average. These counts move charge from anions to cations, so they compare only between sites with like neighbours, and to about 0.03 electron. In our tests an imbalance of under 0.2 electron followed the gradient poorly.", "At Y1, Y2, Te1 and Te2, a coarser mesh of k-points may change the gradient by up to a quarter, or by 0.04 × 10²¹ V/m² where it is small."]}, "run_times": {"this_property": ["r²SCAN+rVV10 single point with electric field gradients, 2 runs (8 atoms): 10 s (864 k-points) and 20 s (2,025 k-points) on 16 vCPUs (AMD EPYC).", "r²SCAN+rVV10 single point (8 atoms, 392 k-points): 28 s on 4 vCPUs (AMD EPYC).", "Together these used 9.9 vCPU-minutes."]}}